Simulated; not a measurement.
{"material": "amorphous Y₂O₃", "defect": "Ga in place of Y", "method": "These results are calculated by density functional theory, in the hybrid HSE06 unless a key names another functional. The film is modelled by 6 periodic cells, with no surface, which were chosen from 12 for a low energy and a wide gap. First the learned potential PET-MAD-S 1.6 quenched them from the melt at about 600 K/ps, with springs to keep hot anions from pairing. r²SCAN then aged each by keeping whichever of over 100 local disturbances lowered it, and r²SCAN+rVV10 relaxed it to zero stress. Plain r²SCAN then relaxed its atoms once more. Each site is a random Y atom of a cell. The film only relaxes about the defect, and isn't melted or annealed with it, so an impurity that was there during growth may be bonded otherwise. Our plane-wave PAW DFT code relaxed each charge at fixed volume and spin, first in r²SCAN (500 eV) from distorted starts and from the neighbouring charges' structures, and then in HSE06 (450 eV) from the best of those, at the k-point (¼, ¼, ¼), with Γ too for the band edges. Spin–orbit coupling and zero-point motion are left out. Charged cells have Kumagai and Oba's correction, and vertical levels that of Gake et al., both in our own code, with the film's dielectric constants from perturbation theory in r²SCAN, at Γ in one to three of its cells.", "known_error": "In our tests, mostly on vacancies, H and main-group guests in oxides and nitrides, a site's thermodynamic level in HSE06 moved by 0.05 eV in VASP at the same structures (root mean square), by 0.2 in a cell four times as large, and by 0.2 with 60% more starts, which moved a mean of six sites by 0.1. Most hardly moved, and a few by 1 eV or more. Those starts moved HSE06's vertical levels by 0.4 eV, and formation energies in both HSE06 and r²SCAN by 0.2, apart from two sites in Si₃N₄. Where we compared them, HSE06's gaps of such cells lay from about 1.5 eV under measured ones (SiO₂ and AlN) to about 1 over (Nb₂O₅), so whether a level near an edge is in a real film's gap isn't settled.", "check_against_measurements": "In HSE06, eleven vertical levels in amorphous oxides were 0.9 eV from measured absorption, photoemission and detrapping energies (root mean square), which misses our bar of 0.6, though an absorption also has the attraction that these leave out. The error in a change was 1.2 eV, against 2.1 for predicting none. HSE06's thermodynamic levels in two silicate glasses failed against redox potentials in melts: under 80% of pairs were in order, and changes were worse than predicting none. A melt compensates each charge and these cells don't, and the errors follow the defect's charge, by about 1 eV for each unit.", "definitions": "A level is the Fermi level at which two relaxed charges are equal in energy, whatever barrier lies between them. A vertical level keeps the atoms of its first charge, and has no attraction between electron and hole. Each method's edges are its own highest filled and lowest empty levels of the same cell with nothing added. They can be tail states, and they and the film's own traps can lie on the miscoordinated atoms that a fast quench leaves. U is the level at which a charge gains an electron less that at which it loses one. It is given only at sites where every carrier is on or beside the defect, and the spin on the Ga changes in both steps with no bond between anions made or broken, so its mean needn't be the difference of the mean levels. A carrier counts as spread if under about half of it lies in a sphere of 15 atoms' volume. So small a cell can't hold a shallow, hydrogen-like state. A state with no unpaired electron is spin-restricted. Each method has its own state of each charge, which is the lowest that it found, except that one with a spread carrier has to be 0.7 eV lower to count, and one with a carrier trapped elsewhere 0.5 eV. Charges that weren't tried can be lower, as the film itself can trap further carriers. A bond is any contact within 0.45 Å of the covalent radii's sum that no third atom bridges at over 80°. Formation energies have the Fermi level at the method's own valence edge, and exchange atoms with α-Ga and hcp Y. They leave out what the glass itself gained, where undoing the defect shows a gain. If the Ga held all the change, its formal valence would be the charge plus 3. An atom's spin or share is that in its Voronoi cell.", "charges_tried": ["+1", "0", "−1", "−2"], "site": "1 of 6", "place_angstrom": [4.32, 3.16, 7.29], "bonds_of_the_Y_that_was_there_in_r2scan": "O at 2.14, O at 2.18, O at 2.23, O at 2.37, O at 2.39, O at 2.46 Å", "the_host_cells_atoms_by_number_of_bonds_in_r2scan": {"O": {"3": 5, "4": 50, "5": 8}, "Y": {"5": 7, "6": 25, "7": 10}}, "structure_before_relaxing_made_from_the_r2scan_host": {"lattice_angstrom": [[11.447, -0.63, -0.244], [-0.638, 11.466, -0.022], [-0.244, -0.023, 11.673]], "positions_angstrom": {"O1": [-1.3, 8.05, 9.41], "O2": [4.0, 6.81, 1.07], "O3": [8.8, 2.86, 5.85], "O4": [5.78, 7.63, 10.73], "O5": [1.81, 8.59, 10.9], "O6": [0.43, 0.44, 5.36], "O7": [6.65, 5.48, 5.06], "O8": [5.07, 10.52, 9.45], "O9": [8.83, 3.55, 8.6], "O10": [-0.7, 9.16, 1.56], "O11": [3.19, 5.46, 10.07], "O12": [2.24, 10.98, 5.9], "O13": [8.28, -0.29, 6.14], "O14": [6.26, 0.09, 3.66], "O15": [3.52, 0.38, 0.17], "O16": [0.03, 3.44, 5.48], "O17": [-0.06, -0.43, 8.0], "O18": [3.64, 8.21, 5.31], "O19": [1.57, 3.21, 3.0], "O20": [1.84, 8.87, 2.62], "O21": [0.8, 0.23, 2.47], "O22": [4.72, 2.77, 2.0], "O23": [3.01, 5.08, 6.77], "O24": [7.94, 8.95, 0.89], "O25": [8.37, 0.71, 9.54], "O26": [5.53, 4.9, 7.53], "O27": [2.99, 2.26, 8.83], "O28": [9.39, 0.52, 3.33], "O29": [6.64, 1.1, 11.92], "O30": [5.51, 8.12, 3.34], "O31": [0.7, 2.22, -0.08], "O32": [1.08, 6.11, 1.84], "O33": [-0.35, 8.97, 4.67], "O34": [5.81, 2.56, 5.43], "O35": [0.27, 5.18, 10.81], "O36": [4.89, 10.85, 6.35], "O37": [9.27, 5.97, 3.02], "O38": [9.59, -0.06, 0.45], "O39": [6.35, 5.49, 1.85], "O40": [11.61, 1.63, 8.48], "O41": [9.11, 3.28, -0.02], "O42": [0.09, 5.55, 8.01], "O43": [2.23, 10.83, 8.69], "O44": [5.15, 9.82, 0.6], "O45": [5.81, 1.82, 8.56], "O46": [5.98, 4.23, 10.79], "O47": [6.59, 8.0, 6.32], "O48": [10.36, 3.0, 2.43], "O49": [-0.21, 10.53, -0.76], "O50": [1.36, 8.22, 7.58], "O51": [3.91, 5.42, 4.12], "O52": [2.92, 2.34, 5.83], "O53": [8.22, 9.22, 4.02], "O54": [7.69, 6.01, 8.68], "O55": [8.14, 9.51, 9.65], "O56": [3.49, 0.3, 3.05], "O57": [7.76, 3.11, 3.06], "O58": [9.33, 6.18, -0.13], "O59": [0.42, 6.11, 4.71], "O60": [4.09, 7.62, 8.34], "O61": [9.28, 5.51, 5.91], "O62": [2.62, 3.92, 0.46], "O63": [9.37, 8.07, 6.42], "Y64": [1.16, 10.48, 4.11], "Y65": [1.22, 10.2, 0.86], "Y66": [7.77, 1.39, 4.68], "Y67": [0.34, 4.14, 1.16], "Y68": [1.62, 0.89, 7.28], "Y69": [4.86, 6.48, 6.02], "Y70": [3.28, 9.46, 7.07], "Y71": [6.36, 11.52, 7.91], "Y72": [11.13, 6.74, 6.16], "Y73": [5.57, 5.92, 9.46], "Y74": [9.8, 5.29, 9.64], "Y75": [4.41, 0.82, 4.96], "Y76": [7.59, 4.46, 6.9], "Y77": [2.62, 1.95, 1.62], "Y78": [8.35, 4.93, 1.28], "Y79": [1.99, 4.41, 4.89], "Y80": [5.32, 0.27, 1.66], "Y81": [4.69, 4.58, 0.61], "Y82": [-2.12, 10.66, 2.46], "Y83": [8.75, 1.7, 1.48], "Y84": [0.02, 1.93, 3.84], "Y85": [0.39, 9.52, 9.13], "Y86": [10.55, 3.02, 7.24], "Y87": [8.13, 7.09, 4.72], "Y88": [9.85, 4.14, 4.25], "Y89": [2.1, 6.53, 0.02], "Y90": [10.53, 0.22, 10.05], "Y91": [3.43, 7.42, 3.22], "Y92": [7.4, 2.61, 10.11], "Y93": [9.57, 10.1, 5.76], "Y94": [6.12, 7.79, 1.3], "Y95": [7.08, 10.56, -0.57], "Y96": [2.21, 6.3, 8.28], "Y97": [4.16, 0.7, 9.82], "Y98": [1.54, 3.42, 10.1], "Y99": [4.05, 8.82, 10.4], "Y100": [8.08, 8.0, 8.1], "Y101": [6.09, 9.63, 4.83], "Y102": [5.78, 4.07, 3.63], "Y103": [9.33, 8.27, 11.15], "Y104": [-0.12, 7.55, 2.96], "Ga105": [4.32, 3.16, 7.29]}}, "gap_in_hse06_ev": 5.4, "gap_in_r2scan_ev": 4.39, "levels": [{"charges": "+1/0", "above_valence_edge_in_hse06_ev": 0.88, "below_conduction_edge_in_hse06_ev": 4.52, "above_valence_edge_in_r2scan_ev": 0.3, "notes_on_hse06": ["Here a carrier lies mainly on the film's atoms beyond the defect's first neighbours at charge +1, in a trap that the film has anyway or that the defect made."]}, {"charges": "0/−1", "above_valence_edge_in_hse06_ev": 4.76, "below_conduction_edge_in_hse06_ev": 0.65, "above_valence_edge_in_r2scan_ev": 3.86}, {"charges": "−1/−2", "above_valence_edge_in_hse06_ev": 3.1, "below_conduction_edge_in_hse06_ev": 2.31, "above_valence_edge_in_r2scan_ev": 2.31}, {"charges": "0/−2", "above_valence_edge_in_hse06_ev": 3.93, "below_conduction_edge_in_hse06_ev": 1.48, "above_valence_edge_in_r2scan_ev": 3.09}], "vertical_levels": [{"from_charge": "−1", "to_charge": "0", "above_valence_edge_in_hse06_ev": 1.51, "below_conduction_edge_in_hse06_ev": 3.9}, {"from_charge": "−1", "to_charge": "−2", "above_valence_edge_in_hse06_ev": 4.43, "below_conduction_edge_in_hse06_ev": 0.97}, {"from_charge": "−2", "to_charge": "−1", "above_valence_edge_in_hse06_ev": 1.77, "below_conduction_edge_in_hse06_ev": 3.64}], "u_by_charge_in_hse06_ev": {"−1": -1.66}, "states_in_hse06": [{"charge": "+1", "unpaired_electrons": 1, "carriers": "some trapped elsewhere in the film", "lowest_of_the_charges_tried_at_fermi_levels": "below 0.88 eV", "formation_energy_in_r2scan_ev": 3.97, "correction_included_in_hse06_ev": -0.02, "bonds_of_the_added_Ga": "O at 1.84, O at 1.85, O at 1.87, O at 1.93 Å", "atoms_with_most_spin": [{"atom": "O18", "spin": 0.55, "from_the_added_atom_angstrom": 5.1, "bonds": "Y at 2.28, Y at 2.32, Y at 2.36, Y at 2.80 Å"}, {"atom": "O30", "spin": 0.43, "from_the_added_atom_angstrom": 6.1, "bonds": "Y at 2.19, Y at 2.20, Y at 2.28 Å"}], "other_minima": [{"uncorrected_energy_over_this_in_hse06_ev": 0.53, "unpaired_electrons": 1}, {"uncorrected_energy_over_this_in_hse06_ev": 0.58, "unpaired_electrons": 1}], "unpaired_electrons_tried_in_either_method": [1], "starts": {"HSE06": 3, "r²SCAN": 12}, "largest_force_ev_per_angstrom": 0.021, "relaxed_positions_of_atoms_that_moved_over_0.15_angstrom": {"O1": [-1.36, 8.06, 9.21], "O2": [3.82, 6.85, 1.26], "O3": [8.81, 2.65, 5.86], "O4": [5.52, 7.24, 11.08], "O6": [0.56, 0.62, 5.36], "O8": [4.97, 10.41, 9.52], "O10": [-0.76, 9.14, 1.3], "O13": [8.32, -0.57, 6.09], "O16": [-0.03, 3.61, 5.37], "O17": [0.0, -0.5, 7.78], "O20": [1.71, 8.99, 2.59], "O21": [0.99, 0.34, 2.32], "O22": [4.76, 2.9, 1.89], "O23": [2.87, 5.1, 6.88], "O24": [7.85, 8.87, 0.71], "O26": [5.32, 4.52, 7.59], "O27": [3.15, 2.51, 8.86], "O28": [9.45, 0.33, 3.36], "O30": [4.93, 8.15, 3.57], "O32": [0.97, 6.22, 1.86], "O33": [-0.78, 9.57, 4.1], "O34": [6.04, 2.49, 5.28], "O37": [9.28, 5.85, 2.92], "O39": [6.31, 5.59, 1.99], "O45": [6.0, 1.56, 8.72], "O46": [6.18, 4.31, 10.94], "O47": [6.59, 7.86, 6.18], "O48": [10.39, 2.85, 2.4], "O49": [-0.29, 10.59, -0.92], "O52": [3.08, 2.47, 6.04], "O53": [7.66, 8.76, 3.5], "O54": [7.53, 5.95, 8.44], "O55": [7.74, 9.36, 9.4], "O56": [3.57, 0.55, 3.19], "O58": [9.23, 6.2, -0.36], "O59": [0.85, 6.56, 4.68], "O61": [9.31, 5.29, 5.86], "O62": [2.59, 4.07, 0.5], "O63": [9.44, 7.98, 6.12], "Y64": [1.23, 10.66, 4.01], "Y65": [1.11, 10.27, 0.76], "Y66": [7.8, 1.2, 4.68], "Y71": [6.5, 11.24, 8.04], "Y72": [11.12, 6.52, 6.22], "Y75": [4.53, 0.88, 5.14], "Y76": [7.41, 4.13, 6.82], "Y78": [8.18, 4.99, 1.0], "Y81": [4.69, 4.79, 0.62], "Y82": [-2.22, 10.47, 2.45], "Y87": [8.09, 6.92, 4.64], "Y88": [9.6, 3.96, 4.11], "Y90": [10.59, 0.4, 10.2], "Y91": [2.96, 7.24, 3.28], "Y93": [9.73, 10.11, 5.63], "Y94": [6.03, 7.89, 1.59], "Y96": [2.21, 6.43, 8.38], "Y99": [4.08, 8.7, 10.54], "Y100": [8.09, 7.91, 7.84], "Y103": [9.2, 8.3, 10.95], "Y104": [-0.26, 7.7, 2.88], "Ga105": [3.81, 3.49, 7.41]}}, {"charge": "0", "unpaired_electrons": 0, "lowest_of_the_charges_tried_at_fermi_levels": "above 0.88 eV and below 3.93 eV", "formation_energy_in_r2scan_ev": 4.27, "bonds_of_the_added_Ga": "O at 1.83, O at 1.84, O at 1.88, O at 1.93 Å", "unpaired_electrons_tried_in_either_method": [0], "starts": {"HSE06": 1, "r²SCAN": 15}, "largest_force_ev_per_angstrom": 0.03, "relaxed_positions_of_atoms_that_moved_over_0.15_angstrom": {"O4": [5.6, 7.36, 10.82], "O23": [2.78, 5.1, 6.87], "O26": [5.25, 4.53, 7.52], "O27": [3.11, 2.48, 8.78], "O34": [6.06, 2.54, 5.26], "O45": [5.98, 1.62, 8.71], "O52": [3.09, 2.48, 5.96], "O54": [7.45, 5.89, 8.49], "O55": [7.88, 9.37, 9.58], "O56": [3.56, 0.43, 3.15], "O58": [9.2, 6.19, -0.25], "Y71": [6.46, 11.36, 7.99], "Y73": [5.46, 5.74, 9.42], "Y75": [4.54, 0.91, 5.09], "Y76": [7.42, 4.22, 6.82], "Y90": [10.6, 0.33, 10.13], "Y96": [2.08, 6.41, 8.38], "Y100": [7.98, 7.88, 8.03], "Ga105": [3.75, 3.5, 7.34]}}, {"charge": "−1", "unpaired_electrons": 1, "carriers": "on or beside the defect", "formation_energy_in_r2scan_ev": 8.13, "correction_included_in_hse06_ev": 0.16, "bonds_of_the_added_Ga": "O at 1.85, O at 1.85, O at 1.92, Y at 3.41 Å", "atoms_with_most_spin": [{"atom": "Ga105", "spin": 0.47}, {"atom": "O52", "spin": 0.13, "from_the_added_atom_angstrom": 1.9, "bonds": "Ga at 1.85, Y at 2.34, Y at 2.49, Y at 2.68 Å"}], "other_minima": [{"uncorrected_energy_over_this_in_hse06_ev": 0.07, "unpaired_electrons": 1}], "unpaired_electrons_tried_in_either_method": [1], "starts": {"HSE06": 2, "r²SCAN": 15}, "largest_force_ev_per_angstrom": 0.024, "relaxed_positions_of_atoms_that_moved_over_0.15_angstrom": {"O2": [3.89, 7.37, 1.04], "O4": [5.72, 7.44, 10.76], "O5": [1.83, 8.18, 10.38], "O7": [6.5, 5.48, 5.09], "O8": [5.01, 10.36, 9.55], "O15": [3.52, 0.0, 0.37], "O18": [3.76, 8.44, 5.31], "O23": [2.74, 5.3, 6.78], "O25": [8.56, 0.68, 9.56], "O26": [5.25, 4.63, 7.48], "O27": [3.58, 2.48, 10.88], "O30": [5.65, 8.03, 3.4], "O32": [0.78, 6.18, 1.73], "O34": [6.04, 2.58, 5.22], "O37": [9.12, 5.99, 2.91], "O39": [6.16, 5.42, 1.74], "O40": [11.9, 1.74, 8.45], "O42": [-0.04, 5.71, 7.94], "O43": [2.14, 11.09, 8.71], "O44": [5.3, 9.82, 0.69], "O45": [5.98, 1.57, 8.81], "O46": [6.32, 4.29, 10.83], "O50": [1.31, 8.34, 7.46], "O51": [3.79, 5.6, 4.15], "O52": [3.05, 2.52, 6.07], "O54": [7.51, 5.9, 8.43], "O55": [7.92, 9.42, 9.57], "O56": [3.51, 0.43, 3.23], "O58": [9.22, 6.19, -0.3], "O61": [9.15, 5.49, 5.8], "O62": [2.54, 4.27, 0.69], "Y65": [1.09, 10.26, 0.98], "Y71": [6.46, 11.31, 8.06], "Y75": [4.51, 0.95, 5.14], "Y76": [7.42, 4.28, 6.76], "Y78": [8.19, 4.93, 1.07], "Y79": [1.89, 4.57, 4.78], "Y81": [4.74, 4.17, 0.37], "Y87": [7.98, 7.07, 4.68], "Y89": [2.15, 6.43, 0.13], "Y90": [10.66, 0.31, 10.13], "Y91": [3.51, 7.6, 3.24], "Y96": [2.06, 6.54, 8.5], "Y97": [4.28, 0.67, 9.97], "Y98": [1.78, 3.47, 10.2], "Y99": [4.04, 8.7, 10.63], "Ga105": [3.64, 3.71, 7.36]}}, {"charge": "−2", "unpaired_electrons": 0, "carriers": "on or beside the defect", "lowest_of_the_charges_tried_at_fermi_levels": "above 3.93 eV", "formation_energy_in_r2scan_ev": 10.44, "correction_included_in_hse06_ev": 0.51, "bonds_of_the_added_Ga": "O at 1.95, O at 1.96, O at 2.09, Y at 3.22 Å", "unpaired_electrons_tried_in_either_method": [0, 2], "starts": {"HSE06": 1, "r²SCAN": 32}, "largest_force_ev_per_angstrom": 0.017, "relaxed_positions_of_atoms_that_moved_over_0.15_angstrom": {"O2": [3.91, 7.31, 1.07], "O4": [5.69, 7.46, 10.77], "O5": [1.73, 8.48, 10.74], "O7": [6.49, 5.47, 5.11], "O8": [4.98, 10.42, 9.6], "O15": [3.52, -0.02, 0.36], "O18": [3.75, 8.42, 5.32], "O23": [2.73, 5.34, 6.75], "O25": [8.54, 0.68, 9.6], "O26": [5.2, 4.64, 7.5], "O27": [3.55, 2.47, 11.0], "O30": [5.65, 8.03, 3.4], "O31": [0.83, 2.27, -0.01], "O32": [0.76, 6.19, 1.74], "O34": [6.08, 2.57, 5.25], "O36": [4.93, 10.89, 6.49], "O37": [9.13, 5.98, 2.93], "O39": [6.19, 5.42, 1.78], "O40": [11.8, 1.71, 8.51], "O42": [-0.07, 5.69, 7.95], "O43": [2.12, 11.09, 8.7], "O44": [5.3, 9.81, 0.72], "O45": [6.0, 1.59, 8.8], "O46": [6.26, 4.28, 10.84], "O51": [3.81, 5.57, 4.14], "O52": [3.06, 2.63, 5.87], "O54": [7.48, 5.9, 8.46], "O55": [7.87, 9.42, 9.56], "O56": [3.53, 0.43, 3.22], "O58": [9.18, 6.19, -0.3], "O61": [9.13, 5.49, 5.82], "O62": [2.52, 4.31, 0.7], "Y69": [4.72, 6.47, 6.1], "Y71": [6.45, 11.31, 8.08], "Y75": [4.5, 0.99, 5.14], "Y76": [7.37, 4.26, 6.79], "Y78": [8.21, 4.93, 1.11], "Y81": [4.71, 4.21, 0.44], "Y87": [7.97, 7.06, 4.69], "Y90": [10.64, 0.36, 10.17], "Y91": [3.51, 7.57, 3.26], "Y96": [2.07, 6.45, 8.43], "Y98": [1.79, 3.48, 10.19], "Y99": [4.01, 8.76, 10.67], "Y100": [7.98, 7.91, 8.03], "Ga105": [3.56, 3.57, 7.51]}}]}